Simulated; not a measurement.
{"formula": "In2Ge2O7", "space_group": "Fd-3m", "property": "large polarons", "method": {"name": "r²SCAN, by Fröhlich's model and Feynman's solution of it, from the band masses, the Born charges and the vibrations at Γ", "program": "dft", "known_error": "In our tests on six simple semiconductors and halides, the electrons' coupling lay within 20% of the value that follows from measurements in five (listed by Devreese, arXiv:cond-mat/0004497) and was half of it in CuCl (whose measured phonon we took from memory), and holes, edges of d or f bands and compounds of Pb, Bi or Po weren't tested."}, "notes": ["Spin–orbit coupling is left out. Where an edge is made of the levels of In, other than s levels, it can change that carrier's mass severalfold, and the other values change with the mass.", "Masses are in electron masses, at the polar phonons' energy from each band edge, and α is the Fröhlich coupling. The model leaves out short-range forces, which can trap a carrier whatever its α.", "The remaining notes are on the crystal's structure and ground state.", "The gap of an oxide of Zn, Cd, In or tetravalent Sn in r²SCAN is often half the real one."], "structure": {"origin_choice": 2, "cell": {"a": 9.738}, "sites": [["In", "16c", 0, 0, 0], ["Ge", "16d", 0.5, 0.5, 0.5], ["O", "8a", 0.125, 0.125, 0.125], ["O", "48f", 0.4214, 0.125, 0.125]], "relaxed_in": "r²SCAN", "starting_structure": "a calculated one from the Materials Project"}, "values": {"electron_frohlich_coupling": 1.33, "electron_polaron_binding_meV": 84, "electron_polaron_mass_m_e": 0.29, "hole_frohlich_coupling": 5.42, "hole_polaron_binding_meV": 366, "hole_polaron_mass_m_e": null, "mean_longitudinal_polar_phonon_meV": 62}, "ground_state": {"method": "r²SCAN", "program": "dft", "energy_above_hull_meV_per_atom": 0, "magnetic_order": "none"}, "notes_on_the_results": {"notes": ["ε∞ is 4.30 and ε₀ is 19.8, and 1/ε∞ − 1/ε₀, as a mean over directions, is 0.182. The longitudinal polar modes that screen most lie between 20 and 92 meV. One mean stands for them only roughly.", "Electrons, at Γ: the conductivity mass is 0.23, and α uses ⟨√m⟩² = 0.23. Summed over the polar modes, α is 1.33, and with a mean phonon of 62 meV the length √(ħ/2mω) is 16.5 Å. The polaron is bound by 84.1 meV, and its mass is 0.29.", "Holes, at X: the conductivity mass is 4.1, and α uses ⟨√m⟩² = 3.7, over 2 bands. Summed over the polar modes, α is 5.42, and with a mean phonon of 62 meV the length √(ħ/2mω) is 4.0 Å. The polaron is bound by 366 meV, and its mass is 28. With the band's anisotropy, the coupling adds to the polaron's mass, to first order, as α = 7.06 would in a round band. The bands' mixing, which is left out, would make the polaron heavier. By direction and band, the masses run from about 1.4 to 22 or more, so one mass stands for them only roughly. The polaron's mass counts as no value, since at so strong a coupling it rises steeply with any error in α, and the carrier may trap itself. Another valley at Γ, 0.06 eV further from the gap, is left out.", "Each band within 0.12 eV of an edge is calculated out to 0.4 Å⁻¹ from it, and interpolated smoothly between the calculated directions. The conductivity mass is from the carriers' mean squared speed in those bands, by Boltzmann's weights. Their kT is set to two fifths of the phonons' energy, so that a parabolic band's current would be carried at that energy.", "For the coupling and the range of masses, a band is taken as a parabola in each direction, which understates α and the polaron's mass where it flattens further out. Where it doesn't reach the phonons' energy, the parabola is fitted where it comes nearest to that, and is rough. In the coupling, a split-off band counts by its Boltzmann factor at 300 K, or is left out if it's over 0.04 eV away and flat in some direction. A polaron's mass is the conductivity mass times the factor that Feynman's whole solution gives for the ellipsoid that best fits its band."]}, "run_times": {"this_property": ["r²SCAN DFPT Γ-point phonons, permittivity and Born charges with their ground state (22 atoms, 4×4×4 k-mesh, 6×6×6 k-mesh for the field's response in a reduced basis): 4.8 min on 16 vCPUs (AMD EPYC).", "r²SCAN single point with band energies, 2 runs (22 atoms, 4×4×4 k-mesh): 4 s (bands at 49 k-points) and 7 s (bands at 56 k-points) on 16 vCPUs (AMD EPYC).", "r²SCAN single point with band energies, 2 runs (22 atoms, 4×4×4 k-mesh): 11 s (bands at 2 k-points) and 15 s (bands at 13 k-points) on 4 vCPUs (Intel Xeon).", "Together these used 82 vCPU-minutes."]}}